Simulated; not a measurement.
{"formula": "ZrTi3N4", "space_group": "Pm-3m", "property": "thermal expansion", "method": {"name": "the quasi-harmonic approximation to first order (Grüneisen's relation), by finite displacements in r²SCAN", "program": "The DFT code for the forces and stresses, with our own scripts for the phonons and their sums", "known_error": "In our test of r²SCAN on 24 metals, mostly elements, the mean coefficient near 300 K was typically 10% from the measured one, and nine in ten were within 27%."}, "notes": ["The phonons are frozen waves at 2 special wavevectors, in supercells of up to 16 atoms, with the crystal pulled and pushed by up to 0.8%.", "The modes and the stiffness are kept as at 0 K, so above 300 K a real crystal's coefficient usually rises further than these do.", "The full quasi-harmonic approximation, which lets the crystal soften as it swells, is no surer than the first order. Here the full approximation takes each frequency as a straight line in the strain. In our test on seven cubic crystals, a fifth to a third of its rise over the first-order value came from that simplification.", "In our test, a finer set of wavevectors typically moved the Grüneisen parameter of a group of modes by under 0.1, but by up to 0.4, and its mean frequency by up to 6%.", "The listed modes are at the volume of 0 K, and their Grüneisen parameters are for pressure from all sides. A single mode's is less sure than a group's, above all at a low frequency.", "Left out are defects, melting and other changes of phase, and any anharmonicity beyond the modes' shift with strain.", "A mean coefficient is over the directions, and at one temperature unless a range is named. The bulk moduli are Reuss's bound. Those at 0 and 300 K are the static lattice's at those temperatures' volumes, so they have only the softening that comes from swelling. The modes are grouped by frequency, and their Grüneisen parameters are weighted by heat capacity. Those, the thermal pressures and any compliances are at the volume of 0 K with zero-point motion, and the mean coefficient is the thermal pressure over three times the modulus there."], "values": {"mean_linear_expansion_at_300_K_1e-6_per_K": 8.8, "mean_linear_expansion_by_temperature_1e-6_per_K": {"100 K": 4.0, "200 K": 7.2, "300 K": 8.8, "400 K": 9.6, "500 K": 10.0, "700 K": 10.5, "1000 K": 10.8, "1300 K": 10.9}, "mean_linear_expansion_from_300_to_1000_K_1e-6_per_K": 10.2, "fully_quasi_harmonic_expansion_at_300_K_1e-6_per_K": 9.4, "electrons_part_of_expansion_1e-6_per_K": 0.1, "mean_gruneisen_parameter_at_300_K": 2.27, "mean_frequency_by_half_of_the_modes_cm-1": {"lower": 205, "upper": 500}, "gruneisen_parameter_by_half_of_the_modes": {"lower": 2.6, "upper": 1.9}, "part_of_mean_expansion_by_half_of_the_modes_1e-6_per_K": {"lower": 5.8, "upper": 2.9}, "thermal_pressure_at_300_K_MPa_per_K": 7.2, "zero_point_swelling_percent_of_volume": 0.71, "volume_at_300_K_Å3_per_atom": 10.36, "density_at_300_K_g_per_cm3": 5.83, "static_bulk_modulus_GPa": 279, "bulk_modulus_at_0_K_GPa": 272, "bulk_modulus_at_300_K_GPa": 268, "heat_capacity_at_constant_pressure_at_300_K_J_per_K_mol_atoms": 20.0, "specific_heat_at_300_K_J_per_g_K": 0.551, "electrons_part_of_heat_capacity_J_per_K_mol_atoms": 0.3, "calculated_wavevectors": [{"at": "X", "percent_of_zone": 50.0, "modes_as_cm-1_and_gruneisen_parameter": [[137, 5.2], [149, 4.6], [162, 0.5], [162, 0.5], [192, 0.9], [192, 0.9], [221, 2.8], [235, 1.98], [257, 2.0], [257, 2.0], [275, 1.36], [275, 1.36], [428, 2.33], [428, 2.33], [440, 1.66], [451, 1.91], [451, 1.91], [457, 1.74], [457, 1.74], [467, 1.68], [476, 1.81], [620, 1.79], [620, 1.79], [674, 1.59]]}, {"at": "M", "percent_of_zone": 50.0, "modes_as_cm-1_and_gruneisen_parameter": [[88, 11.0], [151, 4.0], [151, 4.0], [153, 4.3], [186, 3.13], [196, 0.47], [215, 2.7], [222, 1.59], [260, 1.04], [260, 1.04], [262, 1.72], [262, 1.72], [425, 2.07], [425, 2.07], [428, 2.22], [442, 1.78], [444, 1.84], [444, 1.84], [467, 1.56], [490, 1.68], [490, 1.68], [611, 1.85], [663, 1.64], [692, 1.51]]}]}, "structure": {"cell": {"a": 4.343}, "sites": [["Zr", "1a", 0, 0, 0], ["Ti", "3c", 0, 0.5, 0.5], ["N", "1b", 0.5, 0.5, 0.5], ["N", "3d", 0.5, 0, 0]], "relaxed_in": "r²SCAN", "starting_structure": "an ordered model of a disordered alloy, made by putting other elements into a structure from the Materials Project or the Crystallography Open Database and relaxing it with the learned potential PET-OMat"}, "ground_state": {"method": "r²SCAN", "program": "dft", "energy_above_hull_meV_per_atom": 74, "magnetic_order": "none"}, "notes_on_the_results": {"notes": ["The wavevectors were chosen by the learned potentials PET-OMAD and PET-MAD, which give 7.7 and 6.6 × 10⁻⁶/K for the mean coefficient, on structures that the potentials relaxed and DFT didn't. In our tests such a set typically missed a denser one's mean coefficient by 1%, and one time in ten by 4%.", "No mode at these wavevectors has a negative Grüneisen parameter.", "In DFT the crystal has no imaginary mode at the wavevectors that were calculated for these numbers, near the volume that zero-point motion gives it. The electrons are smeared by 0.25 eV, which can hide an instability that comes from states near the Fermi level. The crystal is stable throughout the zone in the learned potentials PET-OMAD, PET-MAD and PET-OMat, on structures that the potentials relaxed and DFT didn't.", "A separate calculation of its harmonic spectrum, by frozen waves, found no imaginary mode at its own wavevectors."]}, "run_times": {"this_property": ["The learned potential PET-OMAD, relaxation, and quasi-harmonic phonons in supercells (8-atom unit cell): 75 s on 4 vCPUs (Intel Xeon).", "The learned potential PET-MAD, relaxation, and quasi-harmonic phonons in supercells (8-atom unit cell): 92 s on 4 vCPUs (Intel Xeon).", "The learned potential PET-OMat, relaxation, and quasi-harmonic phonons in supercells (8-atom unit cell): 73 s on 4 vCPUs (Intel Xeon).", "r²SCAN single point, 6 runs (8 atoms, 1,024 k-points): 8 to 16 s each on 4 vCPUs, summing to 83 s.", "r²SCAN single point, 10 runs (16 atoms, 160 k-points): 14 to 21 s each on 16 vCPUs (AMD EPYC), summing to 2.9 min.", "Together these used 67 vCPU-minutes."]}}